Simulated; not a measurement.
{"formula": "PdRhO2", "space_group": "R-3m", "property": "Bader charges", "method": {"name": "r²SCAN, with Bader's analysis of the density", "program": "our DFT code", "known_error": "In our tests on over 100 crystals, our DFT code's and VASP's mean charges of an element differed by 0.01 e in the median, and by about 0.3 e at most, in perchlorates, where our DFT code's match a calculation with all the electrons."}, "notes": ["A Bader charge is not an oxidation state: in a salt it's usually smaller, and in an alloy it also counts how the atoms share the space.", "Our own script averages the atoms' charges, and gives any maximum of the density on a bond between two like atoms of a non-metal or metalloid to those atoms.", "Electrons between the atoms, as in an electride, count as an atom's unless the density has a maximum there."], "structure": {"cell": {"a": 3.036, "c": 18.087}, "sites": [["Pd", "3a", 0, 0, 0], ["Rh", "3b", 0, 0, 0.5], ["O", "6c", 0, 0, 0.1104]], "relaxed_in": "r²SCAN", "starting_structure": "a calculated one from the Materials Cloud three-dimensional crystals database, as copied in the data set Massive Atomic Diversity"}, "values": {"mean_charges_e": {"Pd": 0.46, "Rh": 1.4, "O": -0.93}, "mean_basin_volumes_Å3": {"Pd": 18.1, "Rh": 11.4, "O": 9.3}}, "ground_state": {"method": "r²SCAN", "program": "our DFT code", "energy_above_hull_meV_per_atom": 0, "magnetic_order": "none"}, "run_times": {"this_property": ["Our DFT code, r²SCAN single point with Bader charges (4 atoms, 5,324 k-points): 7 s on 4 vCPUs (AMD EPYC)."]}}